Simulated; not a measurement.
{"formula": "HfPd2Zn", "space_group": "I4/mmm", "property": "optical response and colour of a metal", "method": {"name": "r²SCAN", "program": "dft", "known_error": "In our tests on 21 metals, its reflectance near 633 nm missed the measured one by 4 percentage points in the median, but by 19 to 28 in copper, TiN and AuAl₂, and in an earlier test by 38 in VN."}, "notes": ["The spectrum is that of independent particles, without local fields or spin–orbit coupling. The free electrons' damping isn't calculated, but taken as 0.1 eV. The transitions between bands are smeared by 0.1 eV, and their lifetimes, which would smooth peaks and dips, are left out.", "A reflectance is a flat surface's at normal incidence, and the colour is that of its mirror reflection in daylight. They and ε are means over polarisations. The film is free-standing and has that mean ε, and the sunlight is AM1.5G. The sphere is far smaller than the wavelength, and a value for a range is a mean over photon energy.", "The lowest plasmon is taken as the first energy at which ε₁ rises through zero with an ε₂ under 2, or under 5 if that zero is sharp. The strongest peak of energy loss can lie far higher. Over 8 eV ε₁ often grazes zero, so the plasmon can be many eV wide, and another zero could have counted. Its energy hasn't been tested against measurement."], "values": {"unscreened_plasma_energy_of_free_electrons_eV": 2.47, "least_unscreened_plasma_energy_over_polarisations_eV": 2.27, "polarisation_of_plasmon_and_onset": "across c", "lowest_plasmon_eV": 13.04, "interband_onset_eV": null, "reflectance_percent": {"450 nm": 48, "550 nm": 50, "633 nm": 52, "650 nm": 52}, "permittivity_at_633_nm": {"ε1": 5.0, "ε2": 22}, "interband_ε2": {"0.5 eV": 41, "0.75 eV": 34, "1 eV": 29, "1.25 eV": 29, "1.5 eV": 26, "2 eV": 22, "3 eV": 16, "5 eV": 11}, "colour_CIELAB": {"L*": 77, "a*": 0, "b*": 2, "C*": 2}, "sunlight_absorbed_by_an_opaque_piece_percent": 47, "daylight_through_a_10_nm_film_percent": 22, "width_of_hyperbolic_range_eV": 0.0, "absorption_of_a_small_sphere_in_water_um2_per_um3": {"400 to 700 nm": 13, "700 to 1350 nm": 4.3}, "mean_interband_ε2_from_800_to_2500_nm": 31}, "structure": {"cell": {"a": 4.044, "c": 7.711}, "sites": [["Hf", "2a", 0, 0, 0], ["Pd", "4d", 0, 0.5, 0.25], ["Zn", "2b", 0, 0, 0.5]], "relaxed_in": "r²SCAN", "starting_structure": "a calculated one from the Open Quantum Materials Database"}, "ground_state": {"method": "r²SCAN", "program": "dft", "energy_above_hull_meV_per_atom": 0, "magnetic_order": "none"}, "notes_on_the_results": {"notes": ["The free electrons' plasma energy is 2.47 eV (2.6 across c and 2.3 along c). The plasmon is given for light polarised across c, where the crystal conducts best. That polarisation's ε₁ first rises through zero at 0.33 eV, but with an ε₂ of 51 that is too damped to count as a plasmon. The lowest zero that is sharp, or has little loss, is the plasmon at 13.04 eV.", "For light polarised across c, the ε₂ of the transitions between bands is already over 1 at 0.3 eV, the lowest energy that is looked at, so no onset is given. A clear window, in which it stays under 1 just above the plasmon, is looked for only where the plasmon lies under 5 eV.", "The absorption of a small sphere of it in water has no strong, clear peak between 0.5 and 5 eV, but rises to 48 μm² per μm³ by 5 eV. The sphere's plasmon needs ε₁ near −3.5 and a small ε₂.", "From 3.96 eV to 4.92 eV, ε₁ is negative for one polarisation and positive for another, and that is the widest of several such stretches. But to count as hyperbolic it has to be larger in size than ε₂ in both, and no such range is 0.05 eV wide. Within that stretch it comes nearest at 4.12 eV, where ε is 1.5 + 10i across c and −2.1 + 15i along c."]}, "run_times": {"this_property": ["r²SCAN single point with independent-particle optics (4 atoms, 972 k-points, 486-point k-mesh for the optics, 73 bands, k·p interpolation between the k-points): 45 s on 4 vCPUs (AMD EPYC)."]}}